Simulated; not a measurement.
{"formula": "Mo2CrB2", "space_group": "P4/mbm", "property": "surface energy and work function", "of": {"face": "(1 1 0)", "terminations": ["B, with Mo2B2 at 0.94 Å beneath it as cut", "Mo, with 2 Cr at 0.60 Å beneath it as cut"]}, "method": {"name": "r²SCAN on a slab", "program": "dft"}, "notes": ["The cut breaks 23.4 Mo–B (2.32 to 2.33 Å), 19.5 Mo–Mo (2.93 to 3.04 Å), 15.6 Cr–B (2.34 to 2.36 Å) and 15.6 Mo–Cr (2.65 Å) bonds per nm², for the two new faces together.", "The slab's two sides differ, so its energy and stress are their means, and any pair of numbers is in the order of the terminations.", "The slab is bare and stoichiometric. A learned potential (PET-OMat) chose its cut and starting positions, from which r²SCAN relaxed it, with its middle held.", "The remaining notes are on the crystal's structure and ground state.", "r²SCAN can give a metal moments that are too large, or that the real one lacks, and can choose the wrong order."], "caution": "Some of these results are doubtful; see the notes after them.", "values": {"mean_surface_energy_J_per_m2": null, "work_function_eV": null}, "structure": {"cell": {"a": 5.829, "c": 3.107}, "sites": [["Mo", "4g", 0.1775, 0.6775, 0], ["Cr", "2b", 0, 0, 0.5], ["B", "4h", 0.3866, 0.8866, 0.5]], "relaxed_in": "r²SCAN", "starting_structure": "a calculated one from the Materials Project", "slab": {"atoms": 60, "thickness_A": 12.4, "surface_cell": {"a": 3.11, "b": 16.49, "gamma": 90.0}}}, "ground_state": {"method": "r²SCAN", "program": "dft", "energy_above_hull_meV_per_atom": 0, "magnetic_order": "antiferromagnetic"}, "notes_on_the_results": {"notes": ["Those differ slightly, which adds to the error of any difference between the runs, and can by itself fail a check.", "The slab, or the cell that it's set against, may not have kept the crystal's state of spins and orbitals. So its figures are unreliable, and none is given as a value."], "on_the_method": {"known_error": "None applies, since it gives no value."}}, "run_times": {"this_property": ["The learned potential PET-OMat, first guess at the structure, which DFT may not use (20 atoms): 11 s on 4 vCPUs (AMD EPYC).", "The learned potential PET-OMat, screening and relaxations of candidate slabs, 4 runs: from 33 s (at most 96 atoms, 1 face) to 1.9 min (at most 145 atoms, 6 faces) on 16 vCPUs, summing to 4.6 min.", "r²SCAN relaxation in a fixed cell, 4 runs (spin-polarised, cell with vacuum): from 1.8 min (20 atoms, 84 k-points, 5 steps) to 8.0 min (60 atoms, 36 k-points, 8 steps) on 16 vCPUs, summing to 24 min.", "r²SCAN single point, 9 runs (spin-polarised): from 55 s (20 atoms, 1,085 k-points) to 24 min (60 atoms, 72 k-points, cell with vacuum) on 16 vCPUs, summing to 47 min.", "r²SCAN relaxation in a fixed cell, with its SCF unconverged (40 atoms, 48 k-points, spin-polarised, cell with vacuum): 15 min on 16 vCPUs (AMD EPYC).", "r²SCAN relaxation in a fixed cell (40 atoms, 48 k-points, spin-polarised, cell with vacuum, 4 steps): 63 min on 32 vCPUs (Intel Xeon).", "Together these used 58 vCPU-hours.", "These runs were for 5 cuts of its faces together."]}}